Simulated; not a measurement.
{"formula": "RbCu(SeO4)2", "space_group": "C2/m", "property": "band gap", "method": {"name": "HSE06, without phonons or spin–orbit coupling, but for the values that name the coupling", "program": "dft", "known_error": "In our one test on a compound with trivalent Cu, Ag or Au, the mixed-valent AgO, HSE06's gap was a few tenths of an eV narrower than the measured one, though it often overstates other metals' gaps between d levels."}, "notes": ["If this gap lies between the filled and the empty d levels of Cu, HSE06 may overstate it, since in pyrite it sets such levels over 1 eV farther apart than GW does (Zhang and Jiang, 2021, Front. Chem. 9, 747972).", "HSE06's band edges were sought on its k-mesh, at points where the ground state's bands lie at or near their edges, and where its own levels pointed to a narrower gap. So a place that symmetry doesn't fix is usually taken from those bands, and is only rough.", "Coordinates of k are in the reciprocal axes of the conventional cell."], "values": {"band_gap_eV": 2.04, "gap_type": "indirect", "valence_top_at": "zone-boundary point k = (1, 0, −0.5)", "conduction_bottom_at": "near k = (0, 0.49, 0.5)", "least_direct_gap_eV": 2.3, "least_direct_gap_at": "near k = (0, 0.49, 0.5)", "band_gap_with_spin_orbit_eV": 2.05}, "structure": {"cell": {"a": 10.728, "b": 5.139, "c": 7.524, "beta": 117.06}, "sites": [["Rb", "2a", 0, 0, 0], ["Cu", "2d", 0, 0.5, 0.5], ["Se", "4i", 0.1905, 0, 0.6455], ["O", "4i", 0.1793, 0, 0.4249], ["O", "4i", 0.3441, 0, 0.8337], ["O", "8j", 0.105, 0.2562, 0.6861]], "relaxed_in": "r²SCAN", "starting_structure": "a calculated one, made by putting other elements into a structure from the Materials Project or the Crystallography Open Database and relaxing it with the learned potential PET-OMat"}, "ground_state": {"method": "r²SCAN", "program": "dft", "energy_above_hull_meV_per_atom": 50, "band_gap_eV": 0.86, "magnetic_order": "none"}, "notes_on_the_results": {"notes": ["The gap with spin–orbit coupling is HSE06's, plus the 0.01 eV that the coupling adds to the gap in r²SCAN on this structure.", "In hindsight, the test on AgO probably shows no error of HSE06's."]}, "run_times": {"this_property": ["HSE06 single point with band energies (12 atoms, 100 k-points, bands at 7 k-points): 47 s on 16 vCPUs (Intel Xeon).", "r²SCAN+SOC single point with band energies (12 atoms, 100 k-points, with a search for the band edges over many further k-points): 23 s on 16 vCPUs (Intel Xeon).", "Together these used 19 vCPU-minutes.", "Of these, the runs added for a study of the band edges with spin–orbit coupling (methods run: r²SCAN+SOC) used 6.1 vCPU-minutes.", "A calculation may also rest on runs that weren't added for it."]}}